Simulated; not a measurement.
{"formula": "MgMoO4", "space_group": "I4_1/amd", "property": "relaxed structure and formation energy", "method": {"name": "r²SCAN", "program": "dft", "known_error": "On oxides and halides in our tests, it missed measured formation enthalpies by 0.07 eV per atom and volumes by 1% on average. Its competing phases and elements may have used one too. Put on one zero, their energies agreed within 0.13 meV per atom in nine of ten, but about one magnetic run in fifty ended in another state."}, "notes": ["The hull is built from a list of measured and predicted phases of these elements, in the same method. Most of those were relaxed by a learned potential and then loosely by DFT, which in a few left the potential's cell as it was.", "In our tests the cohesive energies of 22 transition metals missed by 0.4 eV per atom on average, and a compound carries its elements' errors in proportion.", "The formation energy is relative to hcp Mg, bcc Mo and O₂ molecules.", "In a wide-gap oxide of Ti, V, Nb, Ta, Mo or W, the gap in r²SCAN is typically 0 to 15% below the measured edge of absorption, by our tests."], "values": {"formation_energy_eV_per_atom": -2.404, "energy_above_hull_meV_per_atom": 88, "cohesive_energy_eV_per_atom": 5.52, "band_gap_eV": 4.12, "gap_is_direct": true, "least_direct_gap_eV": 4.12, "density_g_per_cm3": 4.08, "volume_Å3_per_atom": 12.51, "magnetic_order": "none", "dimensions_of_bonding": 3, "is_polar": false, "nearest_neighbours_Å": {"Mo–O": 1.77, "Mg–O": 2.04}, "neighbours": {"Mg": "8 O (4 at 2.04 and 4 at 2.66 Å)", "Mo": "4 O at 1.77 Å [MoO₄ tetrahedron]", "O": "1 Mo at 1.77 Å and 2 Mg at 2.04 and 2.66 Å"}, "shortest_distances_of_other_pairs_Å": {"Mg–Mo": 3.32, "Mg–Mg": 3.75, "Mo–Mo": 3.75}, "lowest_mixture_of_other_formulas": [{"formula": "Mg3Mo2O9", "space_group": "P2_1/m", "share_of_atoms": 0.583, "formation_energy_eV_per_atom": -2.539, "structure_is_by_analogy": true}, {"formula": "MgMo2O7", "space_group": "P2_1/c", "share_of_atoms": 0.417, "formation_energy_eV_per_atom": -2.317, "structure_is_from": "the Materials Project"}], "energy_above_that_mixture_meV_per_atom": 42}, "measured": ["Measured on MgMoO4 (C2/m): band gap 4.97 eV (single crystal, optical absorption edge).", "Measured on MgMoO4 (C2/m): formation enthalpy -329.9 kcal/mol (298 K).", "Measured on MgMoO4 (C2/m): formation enthalpy -329.9 kcal/mol, or -2.384 eV/atom (298 K).", "Measured on MgMoO4 (C2/m): optical gap 4.97 eV (the energy at which the edge's Urbach tails converge, from 100 to 500 K, by optical absorption, on a single crystal).", "Measured on MgMoO4 (C2/m): volume 13.23 Å³/atom (293 K, diffraction)."], "structure": {"origin_choice": 2, "cell": {"a": 6.725, "c": 6.638}, "sites": [["Mg", "4a", 0, 0.75, 0.125], ["Mo", "4b", 0, 0.25, 0.375], ["O", "16h", 0, 0.0402, 0.2152]], "relaxed_in": "r²SCAN", "before_relaxation": {"source": "a guess, made by putting other elements into a known structure and scaling its cell", "space_group": "I4_1/amd", "origin_choice": 2, "cell": {"a": 6.875, "c": 6.012}, "sites": [["Mg", "4a", 0, 0.75, 0.125], ["Mo", "4b", 0, 0.25, 0.375], ["O", "16h", 0, 0.08, 0.215]]}}, "notes_on_the_results": {"notes": ["DFT reaches this structure both by itself and after a learned potential has taken the relaxation's first steps. No distortion of lower symmetry was looked for, except any that an order of spins or orbitals brings, so the crystal may be unstable against one.", "Through its 8 O, Mg shares edges with 4 Mg and 2 Mo, and corners with 4 Mo. Through its 4 O, Mo shares edges with 2 Mg, and corners with 4 Mg.", "The crystal lies 88 meV per atom above another structure of this formula, a measured one (COD 2300504) in space group C2/m. That structure has a formation energy of −2.492 eV per atom and 13.4 Å³ per atom, and is listed with 24 atoms in its primitive cell. On its own mesh of k-points, that structure's gap is 4.1 eV in r²SCAN.", "No moments survive from a start with parallel spins.", "The band gap is direct, at Γ."]}, "run_times": {"relaxation_and_ground_state": ["The learned potential PET-MAD, first guess at the structure, which DFT may not use (12 atoms): 13 s on 4 vCPUs (AMD EPYC).", "r²SCAN single point, 3 runs (12 atoms): from 8 s (256 k-points) to 10 s (4×4×4 k-mesh, spin-polarised) on 4 vCPUs (AMD EPYC), summing to 27 s.", "r²SCAN relaxation, 3 runs (12 atoms): from 7 s (45 k-points, 2 steps) to 11 s (45 k-points, 7 steps) on 4 vCPUs (AMD EPYC), summing to 28 s.", "r²SCAN single point with band energies, 2 runs (12 atoms, 4×4×4 k-mesh): 6 s (bands at 3 k-points) and 10 s (bands at 60 k-points) on 4 vCPUs (AMD EPYC).", "Together these used 5.6 vCPU-minutes."]}}